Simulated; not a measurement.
{"formula": "CaFe3Si4O12", "space_group": "C2", "property": "magnetic ordering temperature, exchange couplings and magnons", "method": {"name": "r²SCAN+U (U = 2.5 eV on Fe) fit to collinear orders' energies, with a classical Monte Carlo", "program": "The DFT code and UppASD 6.0.2", "known_error": "On oxides and fluorides with a U it was mostly too low, and came within a quarter of the measured ordering temperature for 7 of 9 in our first test but only 1 of 11 in a second, where it gave 0.1 to 2 times the measured one, and it was far too high for a ferromagnetic iodide."}, "notes": ["The couplings are from the energies of collinear orders, with the relaxed crystal held. 24 runs were made, in cells of up to 40 atoms. The k-meshes have 24 to 45 points.", "The magnons are from linear spin-wave theory without anisotropy.", "The Curie–Weiss temperature is much rougher than an ordering temperature, and can have the wrong sign where couplings compete.", "A coupling's neighbours are the number of such pairs that an atom of its first site has, on average.", "With the same couplings, quantum spins S would have mean-field and Curie–Weiss temperatures (S + 1)/S times as large as these classical ones.", "With a U the couplings and magnons may still be too strong. Classical spins order too low, which can hide that in the temperature.", "An element's sites are numbered as they come in the structure.", "The remaining notes are on the crystal's structure and ground state.", "In our tests on oxides, the gap in r²SCAN with a U missed measured ones by 0.5 eV on average, and was about as often too wide as too narrow.", "r²SCAN+U can choose the wrong magnetic order, or give one to a crystal that really has none."], "values": {"neel_temperature_K": 23, "mean_field_temperature_K": 46, "curie_weiss_temperature_K": 34, "model_keeps_the_order": true, "magnon_bandwidth_meV": 11, "fastest_magnon_speed_km_per_s": 0.7, "slowest_magnon_speed_km_per_s": 0.43, "mean_spins_with_what_they_induce_μB": {"Fe1": 4.0, "Fe2": 4.0, "Fe3": 4.0}, "chief_couplings": [{"pair": "Fe1–Fe2", "distance_Å": 3.05, "neighbours": 2, "spins": "parallel", "J_meV": 3.04}, {"pair": "Fe1–Fe2", "distance_Å": 5.71, "neighbours": 2, "spins": "opposed", "J_meV": -0.32}, {"pair": "Fe1–Fe3", "distance_Å": 3.12, "neighbours": 2, "spins": "parallel", "J_meV": 3.91}, {"pair": "Fe1–Fe3", "distance_Å": 5.64, "neighbours": 2, "spins": "opposed", "J_meV": -0.42}, {"pair": "Fe1–Fe3", "distance_Å": 6.79, "neighbours": 2, "spins": "opposed", "J_meV": -0.03}, {"pair": "Fe2–Fe3", "distance_Å": 3.25, "neighbours": 1, "spins": "parallel", "J_meV": 1.73}, {"pair": "Fe2–Fe3", "distance_Å": 5.06, "neighbours": 2, "spins": "opposed", "J_meV": 0.02}, {"pair": "Fe2–Fe3", "distance_Å": 5.82, "neighbours": 1, "spins": "parallel", "J_meV": -0.05}, {"pair": "Fe2–Fe3", "distance_Å": 6.17, "neighbours": 2, "spins": "parallel", "J_meV": -0.08}, {"pair": "Fe2–Fe3", "distance_Å": 6.24, "neighbours": 2, "spins": "opposed", "J_meV": -0.05}, {"pair": "Fe1–Fe1", "distance_Å": 5.25, "neighbours": 2, "spins": "parallel", "J_meV": -0.08}, {"pair": "Fe2–Fe2", "distance_Å": 5.25, "neighbours": 2, "spins": "parallel", "J_meV": -0.12}, {"pair": "Fe2–Fe2", "distance_Å": 6.67, "neighbours": 4, "spins": "opposed", "J_meV": -0.03}, {"pair": "Fe3–Fe3", "distance_Å": 5.25, "neighbours": 2, "spins": "parallel", "J_meV": 0.09}, {"pair": "Fe3–Fe3", "distance_Å": 6.67, "neighbours": 4, "spins": "opposed", "J_meV": -0.18}]}, "structure": {"cell": {"a": 9.795, "b": 9.069, "c": 5.246, "beta": 106.13}, "sites": [["Ca", "2a", 0, 0.0016, 0], ["Fe", "2a", 0, 0.6129, 0], ["Fe", "2b", 0, 0.4415, 0.5], ["Fe", "2b", 0, 0.7994, 0.5], ["Si", "4c", 0.2042, 0.2898, 1.0015], ["Si", "4c", 0.2087, 0.1099, 0.51], ["O", "4c", 0.1185, 0.4378, 0.8825], ["O", "4c", 0.1195, 0.615, 0.4034], ["O", "4c", 0.1249, 0.7958, 0.9086], ["O", "4c", 0.138, 0.954, 0.4193], ["O", "4c", 0.1473, 0.221, 0.2477], ["O", "4c", 0.1507, 0.1669, 0.7597]], "relaxed_in": "r²SCAN+U (U = 2.5 eV on Fe)", "starting_structure": "a calculated one from the Materials Project"}, "ground_state": {"method": "r²SCAN+U", "program": "dft", "energy_above_hull_meV_per_atom": 7, "magnetic_order": "antiferromagnetic"}, "notes_on_the_results": {"notes": ["They are fitted to E = −Σ J e·e over pairs of unit vectors, so a positive J favours parallel spins. There are 16 couplings, out to 6.8 Å, which take in those of longer bonds. Of the couplings, 1 is too small to tell from none, and taken as none. The fit misses the energies by 0.01 meV per spin, where those energies span 10 meV per spin.", "All of one atom's couplings add up to: Fe1 +15.3, Fe2 +8.21, Fe3 +11.2 meV. In such a sum each counts as positive where it favours this order. In the model, parallel spins lie 1.3 meV per spin above this order, with the structure held.", "In the model this order is stable against every small turn, so no spiral, canting or other order lies lower."]}, "run_times": {"this_property": ["r²SCAN+U single point, 20 runs (40 atoms, spin-polarised): from 19 s (24 k-points) to 67 s (3×3×3 k-mesh) on 16 vCPUs (AMD EPYC), summing to 11 min.", "r²SCAN+U single point, 4 runs (20 atoms, 45 k-points, spin-polarised): 31 to 36 s each on 4 vCPUs (AMD EPYC), summing to 2.2 min.", "UppASD, classical Heisenberg Monte Carlo temperature scan with the model's ground state and spin waves (6 spins and 50 couplings per cell, supercells of some thousands of spins): 29 s on 16 vCPUs (AMD EPYC).", "Together these used 3.3 vCPU-hours."]}}